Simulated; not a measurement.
{"formula": "TiPd4Au2", "space_group": "C2/m", "property": "electric field gradients and quadrupole couplings", "method": {"name": "r²SCAN", "program": "our DFT code", "known_error": "These runs use's own PAW data, which differ from the ground state's."}, "notes": ["The gradients are for atoms at rest. Vzz is the tensor's principal value of largest size. A coupling is the size of eQVzz/h, for the isotope's tabulated quadrupole moment Q (Stone, IAEA, INDC(NDS)-0833, 2021). A site's number counts its element's sites in the structure's order.", "Spin–orbit coupling is left out, which can move the gradients at and beside Au. In our tests it moved some heavy elements' by next to nothing, and Bi's in Bi₂Se₃ by over half."], "caution": "Some of these results are doubtful; see the notes after them.", "structure": {"cell": {"a": 9.015, "b": 3.86, "c": 6.338, "beta": 97.59}, "sites": [["Ti", "2a", 0, 0, 0], ["Pd", "4i", 0.2892, 0, 0.8661], ["Pd", "4i", 0.4307, 0, 0.2745], ["Au", "4i", 0.1433, 0, 0.4234]], "relaxed_in": "r²SCAN", "starting_structure": "a calculated one from the Alexandria database"}, "values": {"sites": {"Ti": {"Vzz_1e21_V_per_m2": 0.5, "asymmetry": 0.16, "isotope": "49Ti", "quadrupole_coupling_size_MHz": 2.98, "highest_NQR_line_MHz": 0.637}, "Pd1": {"Vzz_1e21_V_per_m2": -4.35, "asymmetry": 0.76, "isotope": "105Pd", "quadrupole_coupling_size_MHz": 69.4, "highest_NQR_line_MHz": 19.1}, "Pd2": {"Vzz_1e21_V_per_m2": -6.23, "asymmetry": 0.08, "isotope": "105Pd", "quadrupole_coupling_size_MHz": 99.4, "highest_NQR_line_MHz": 29.8}, "Au": {"Vzz_1e21_V_per_m2": 6.55, "asymmetry": 0.34, "Vzz_axis": "along its bonds to Pd and Ti", "isotope": "197Au", "quadrupole_coupling_size_MHz": 86.7, "highest_NQR_line_MHz": 44.1}}}, "ground_state": {"method": "r²SCAN", "program": "our DFT code", "energy_above_hull_meV_per_atom": 43, "magnetic_order": "none"}, "notes_on_the_results": {"notes": ["By Löwdin's projections in our DFT code, Au's d orbitals hold 9.70 electrons, and dxy + dx²−y² − (dxz + dyz)/2 − dz² is +0.04, with z along the axis of Vzz. These counts move charge from anions to cations, so they compare only between sites with like neighbours, and to about 0.03 electron. A positive imbalance makes Vzz more positive, but uneven p orbitals, which aren't counted, often outweigh it.", "The gradient at Pd1 and Pd2 is what is left of large parts that cancel. In our repeats of gradients over 0.3 × 10²¹ V/m² that passed our other checks, our DFT code's and VASP's sizes differed by over a quarter at 3 of 36 sites of Pd.", "The gradient at Au is less sure than the known error says. Those of linear gold(I) were 11 to 38% too small, and those of square-planar gold(III) up to 1.9 mm/s off, most of all where the measured one is near zero.", "At Ti, Pd1 and Pd2, a coarser mesh of k-points may change the gradient by up to a quarter, or by 0.04 × 10²¹ V/m² where it is small."]}, "run_times": {"this_property": ["Our DFT code, r²SCAN single point with electric field gradients (7 atoms, 3,750 k-points): 46 s on 16 vCPUs (Intel Xeon).", "Our DFT code, r²SCAN single point with electric field gradients on a coarser k-mesh as a check (7 atoms, 1,920 k-points): 2.2 min on 4 vCPUs (Intel Xeon).", "Our DFT code, r²SCAN single point (7 atoms, 810 k-points): 93 s on 4 vCPUs (Intel Xeon).", "Together these used 27 vCPU-minutes."]}}